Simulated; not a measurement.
{"material": "amorphous Ge₂₇As₁₈Te₅₅", "family": "selector and phase-change alloys", "design": {"base": "Te", "second": "Ge", "second_percent": 27, "third": "As", "third_percent": 18, "fourth": null, "fourth_percent": 0}, "nominal_atomic_percent": {"As": 18.0, "Ge": 27.0, "Te": 55.0}, "method": "One cell of this glass, which learned potentials quenched from the melt and DFT then relaxed. One cell's values scatter about the glass's. The melts were cooled under a load, which was chosen to bring six trial glasses near their measured densities. So fast a quench leaves more disorder than a real glass has, and the composition may really crystallise or unmix. VASP then calculated the cells in r²SCAN+rVV10 at one k-point, without spin. A cell counts as relaxed if no force is over 0.15 eV/Å. A learned potential proposes how the ions follow a strain or a field, and directions in which it slides are pinned. That can leave one cell's modulus a fifth too high. The moduli are Voigt's averages, an upper bound. Neighbours are counted within 0.4 Å of the sum of their covalent radii but not across four-membered rings, and their means are over the atoms. The mean bond length averages each kind of bond's median. The formation energy is from the elements' crystals and molecules, whose runs had their own cutoff and k-meshes, with no correction. The electrons' responses are plain r²SCAN's. The spectrum is of independent electrons on a finer mesh, with the empty bands raised by HSE06's shift. Tauc's line is fitted where α is 100,000 to 400,000 per cm. The index is at 1550 nm, from that spectrum alone. The index leaves out the defects' absorption, below the Tauc gap or under 0.25 eV in r²SCAN. A nearly gapless cell's index can be a fifth from the others'.", "check_against_measurements": {"summary": "Against measurements on chalcogenide films and glasses, this method's mean error, and its root-mean-square error in a change, were: density 3% low and 4% (32 cases, and 1 with no value); Young's modulus 14% low and 20% (32 cases); index 7% high and 11% (18 cases); dielectric constant κ 4% high and 24% (8 cases, and 2 with no value); Tauc gap 22% low and 29% (27 cases). Over amorphous materials of all sorts, they were 1% high and 2% for 50 bond lengths, and 1% high and 13% for 53 coordination numbers. Between like materials the Tauc gap did no better than predicting no change. There were too few cases to judge dielectric constant κ. No formation energy or thermal conductivity was compared.", "properties": {"density": {"bar": "met", "least_change_taken_as_resolved": "10%"}, "Young's modulus": {"bar": "missed, with an error in a change of 20%, against a bar of 13% and 44% for predicting no change", "least_change_taken_as_resolved": "22%"}, "refractive index": {"bar": "missed, with an error in a change of 11%, against a bar of 3.5% and 22% for predicting no change", "least_change_taken_as_resolved": "13%"}, "mean bond length": {"bar": "missed, with an error in a change of 2.7% among films, against a bar of 2% and 22% for predicting no change", "least_change_taken_as_resolved": "4%"}, "mean coordination number": {"bar": "missed, with an error in a change of 13% (15% among films), against a bar of 10% and 69% for predicting no change", "least_change_taken_as_resolved": "17%"}}, "failed": {"Tauc gap, between like materials": "an error in a change of 29%, against a bar of 9% and 24% for predicting no change"}}, "atoms_in_the_cell": {"As": 18, "Ge": 27, "Te": 55}, "density_g_per_cm3": 5.35, "youngs_modulus_gpa": 23.179, "mean_coordination": 2.76, "mean_bond_length_angstrom": 2.644, "formation_energy_ev_per_atom": 0.067, "static_dielectric_constant": 26.134, "refractive_index": 4.244, "tauc_gap_ev": 0.675, "bulk_modulus_gpa": 18.886, "shear_modulus_gpa": 8.946, "electronic_dielectric_constant": 14.682, "hse06_gap_between_levels_at_gamma_ev": 0.96, "failures": [], "structure_from_the_learned_potential": {"cubic_cell_side_angstrom": 14.715, "positions_angstrom": {"As": [[2.061, 5.275, 7.828], [1.965, 14.364, 0.894], [2.853, 0.171, 7.99], [2.988, 0.526, 5.412], [10.732, 10.241, 3.229], [1.61, 8.65, 14.04], [4.003, 10.908, 9.213], [1.746, 1.901, 11.983], [14.659, 1.038, 10.469], [6.234, 2.192, 4.274], [5.623, 0.616, 0.237], [1.105, 1.886, 8.446], [2.553, 6.688, 0.512], [3.759, 6.806, 8.728], [3.133, 14.583, 11.623], [4.342, 8.671, 12.347], [11.028, 2.007, 11.307], [14.198, 6.667, 9.055]], "Ge": [[1.224, 6.876, 6.138], [7.321, 10.882, 7.261], [7.711, 8.046, 2.705], [8.963, 4.643, 1.916], [3.593, 6.623, 11.177], [2.612, 8.984, 8.521], [7.59, 12.381, 9.356], [13.855, 8.893, 11.779], [6.651, 9.148, 11.483], [10.864, 3.302, 13.442], [8.595, 11.514, 3.495], [0.153, 13.231, 6.387], [0.674, 1.188, 14.135], [10.306, 9.998, 0.804], [8.751, 4.993, 5.645], [9.058, 7.188, 8.432], [13.315, 2.008, 2.728], [0.899, 12.261, 0.196], [3.783, 14.091, 13.957], [11.344, 13.576, 5.858], [12.823, 4.049, 6.31], [10.12, 1.675, 4.477], [14.318, 0.903, 6.806], [11.686, 6.119, 1.236], [14.253, 8.867, 0.821], [5.264, 1.028, 11.039], [8.622, 1.101, 8.35]], "Te": [[5.401, 4.92, 11.944], [12.158, 7.054, 10.608], [3.006, 2.548, 2.381], [8.116, 8.744, 0.212], [13.074, 0.008, 13.755], [2.424, 9.191, 5.948], [8.77, 2.924, 10.331], [0.564, 3.409, 0.88], [7.153, 0.967, 12.858], [12.885, 11.57, 6.449], [11.008, 1.327, 0.429], [10.479, 5.021, 7.766], [1.411, 12.754, 8.596], [12.646, 11.349, 11.607], [8.109, 12.933, 1.356], [6.506, 9.986, 3.955], [11.949, 8.382, 14.239], [1.753, 13.163, 4.368], [13.332, 6.819, 6.418], [6.2, 14.612, 8.846], [10.041, 7.829, 3.894], [0.602, 12.184, 12.329], [5.978, 9.107, 8.997], [10.043, 10.44, 10.207], [5.46, 14.427, 4.713], [8.665, 7.44, 11.146], [5.032, 7.207, 14.424], [7.078, 6.721, 6.839], [13.854, 11.27, 1.825], [7.198, 11.717, 11.928], [0.055, 9.267, 9.15], [11.745, 14.384, 3.418], [4.892, 3.278, 9.764], [4.696, 11.742, 6.829], [10.418, 9.349, 7.682], [8.241, 1.998, 2.451], [7.245, 2.894, 6.626], [4.672, 11.619, 13.88], [10.324, 12.364, 14.504], [11.793, 1.047, 7.371], [3.111, 7.804, 2.909], [3.805, 4.438, 5.952], [1.263, 6.175, 12.171], [11.66, 3.927, 3.803], [13.183, 3.24, 10.326], [13.913, 7.01, 2.615], [10.053, 13.22, 9.438], [1.993, 5.47, 4.024], [8.724, 13.13, 5.631], [4.506, 2.982, 0.105], [6.546, 5.745, 2.69], [13.015, 4.726, 13.953], [0.299, 2.493, 4.878], [8.7, 4.617, 13.921], [2.81, 10.595, 1.037]]}}, "structure_relaxed_by_dft": {"cubic_cell_side_angstrom": 14.745, "positions_angstrom": {"As": [[1.952, 5.409, 8.026], [1.948, 14.564, 0.914], [2.746, 0.278, 8.003], [2.801, 0.561, 5.366], [10.703, 10.342, 3.336], [1.462, 8.982, 14.292], [4.195, 10.806, 9.202], [1.746, 1.973, 11.977], [14.679, 0.984, 10.512], [6.231, 2.019, 4.004], [5.632, 0.895, 0.253], [0.964, 1.932, 8.482], [2.445, 6.897, 0.551], [3.868, 6.799, 8.589], [3.225, 0.008, 11.681], [4.096, 8.909, 12.208], [11.012, 1.898, 11.393], [0.133, 6.314, 9.487]], "Ge": [[1.17, 6.81, 6.153], [7.261, 11.086, 7.341], [7.687, 8.086, 2.802], [9.03, 4.721, 2.198], [3.738, 6.773, 11.051], [2.739, 8.977, 8.431], [7.483, 12.502, 9.53], [13.664, 8.711, 11.823], [6.65, 9.134, 11.819], [10.972, 3.286, 13.493], [8.506, 11.625, 3.599], [0.038, 13.184, 6.516], [0.676, 1.261, 14.102], [10.284, 10.08, 0.894], [8.651, 4.766, 5.383], [9.222, 7.081, 8.041], [13.57, 1.665, 2.748], [0.677, 12.452, 0.272], [3.812, 14.27, 14.039], [11.109, 13.471, 6.082], [12.981, 4.296, 6.394], [10.251, 1.705, 4.517], [14.218, 0.835, 6.877], [11.719, 6.114, 1.07], [14.187, 8.967, 1.05], [5.315, 1.252, 11.138], [8.614, 1.086, 8.316]], "Te": [[5.577, 5.165, 11.999], [11.981, 6.781, 10.635], [2.926, 2.446, 2.195], [8.14, 8.783, 0.315], [13.199, 14.647, 13.713], [2.201, 9.202, 5.89], [8.81, 2.89, 10.357], [0.37, 3.458, 0.821], [7.204, 1.192, 12.933], [12.823, 11.521, 6.657], [11.371, 1.364, 0.518], [10.483, 4.771, 7.478], [1.445, 12.847, 8.681], [12.698, 11.217, 11.471], [7.939, 12.866, 1.333], [6.467, 10.017, 4.11], [11.991, 8.513, 14.326], [1.637, 13.138, 4.481], [13.345, 6.941, 6.283], [6.183, 0.031, 8.949], [10.052, 7.913, 3.988], [0.539, 11.99, 12.431], [6.244, 9.075, 9.127], [9.984, 10.388, 10.12], [5.646, 14.243, 4.196], [9.228, 7.198, 10.695], [4.832, 7.526, 14.324], [7.069, 6.517, 6.714], [13.765, 11.367, 2.042], [7.016, 11.841, 12.076], [0.204, 8.957, 9.293], [11.677, 14.273, 3.614], [5.142, 3.5, 9.798], [4.702, 11.945, 6.904], [10.299, 9.43, 7.455], [8.422, 2.015, 2.42], [7.124, 2.732, 6.437], [4.595, 11.756, 13.966], [10.287, 12.479, 14.69], [11.716, 0.969, 7.446], [3.128, 7.802, 2.939], [4.186, 4.273, 5.679], [1.373, 5.915, 11.777], [12.068, 3.733, 3.746], [13.096, 3.121, 10.345], [13.93, 6.887, 2.548], [10.032, 13.201, 9.669], [2.212, 5.398, 4.096], [8.378, 13.461, 5.607], [4.435, 3.205, 14.735], [6.526, 5.777, 2.62], [13.133, 4.787, 13.77], [0.637, 2.247, 4.981], [8.98, 4.775, 14.123], [2.648, 10.756, 1.122]]}}, "run_times": ["melt and quench on a learned NEP in LAMMPS, and an anneal on PET-MAD-S 1.6, 6 runs (100 atoms): 991 to 1,114 s each on 4 vCPUs (AMD EPYC).", "r²SCAN+rVV10 relaxation in VASP, 6 runs (100 atoms): 728 to 2,196 s each on 16 vCPUs (AMD EPYC, Intel Xeon).", "r²SCAN response to a field in VASP, 4 runs (100 atoms): 2,799 to 6,384 s each on 16 vCPUs (AMD EPYC, Intel Xeon).", "r²SCAN+rVV10 force constants in VASP, 3 runs (100 atoms): 540 to 1,611 s each on 16 vCPUs (AMD EPYC).", "r²SCAN+rVV10 elastic constants in VASP, 6 runs (100 atoms): 863 to 1,674 s each on 16 vCPUs (AMD EPYC, Intel Xeon).", "HSE06 levels in VASP, 4 runs (100 atoms): 232 to 307 s each on 16 vCPUs (AMD EPYC).", "r²SCAN optical spectrum in VASP, 4 runs (100 atoms): 390 to 1,076 s each on 16 vCPUs (AMD EPYC, Intel Xeon)."]}